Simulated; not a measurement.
{"formula": "BaCaCuO3", "space_group": "C2/m", "property": "band gap", "method": {"name": "HSE06, without phonons or spin–orbit coupling", "program": "dft", "known_error": "In our tests on nine magnetic oxides of copper, HSE06's gap was always wider than the measured one, by 1.4 eV on average."}, "notes": ["Whether the gap is direct is judged in the zone of the magnetic cell, which is twice as large as the crystal's primitive cell and folds its bands.", "Excitations within a partly filled d shell can absorb light far below this gap.", "The remaining notes are on the crystal's structure and ground state.", "r²SCAN can choose the wrong magnetic order, or give one to a crystal that really has none."], "values": {"band_gap_eV": 2.61, "gap_type": "indirect", "least_direct_gap_eV": 3.25, "sizes_of_the_largest_moments_within_atomic_spheres_μB": {"Cu": 0.63}}, "structure": {"cell": {"a": 12.998, "b": 3.91, "c": 7.148, "beta": 105.47}, "sites": [["Ba", "4i", 0.1447, 0, 0.0771], ["Ca", "4i", 0.1484, 0, 0.5685], ["Cu", "4i", 0.498, 0, 0.7137], ["O", "4i", 0.001, 0, 0.2859], ["O", "4i", 0.3418, 0, 0.6483], ["O", "4i", 0.3481, 0, 0.2024]], "relaxed_in": "r²SCAN", "starting_structure": "a calculated one from the Alexandria database"}, "ground_state": {"method": "r²SCAN", "program": "dft", "energy_above_hull_meV_per_atom": 39, "band_gap_eV": 1.09, "magnetic_order": "antiferromagnetic"}, "run_times": {"this_property": ["HSE06 single point with band energies (24 atoms, 18 k-points, bands at 10 k-points, spin-polarised): 81 s on 16 vCPUs (AMD EPYC)."]}}